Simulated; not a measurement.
{"reaction": "HfMe3 → HfMe2 + Me", "what": "Loss of Me from trimethylhafnium as a radical, in the gas", "ligands": {"Me": "methyl"}, "about": "Each species is calculated as one uncharged molecule in vacuum, in its lowest form found, whatever its form in a real solid, liquid or vapour. Molecules are chosen to fill series, and some have never been made.", "series": ["Loss of Me from MMe3 as a radical, in the gas", "Loss of X from HfX3 as a radical, in the gas", "Loss of Me from HfMeₙ as a radical, in the gas"], "method": {"program": "The DFT code, in Gaussian basis sets, with all electrons and scalar relativity (X2C).", "structures": "Shapes, conformers and spins were searched with the learned potential OrbMol-v2. The lowest few of each spin were then relaxed in PBE0-D3(BJ), which also gave the harmonic vibrations. That used x2c-TZVPPall on C and H, and the energies' basis on other atoms.", "energies": "Single points on those structures, each with a search for lower electronic states, in x2c-TZVPPall (quadruple zeta from K on) with added diffuse functions, and with no counterpoise correction. Open shells are unrestricted, and so is a singlet where that lowers it. Each species has the spin that is lowest in ωB97M-V, which is the main method. ωB97M(2) is a double hybrid. Its second-order term can fail badly for a partly filled d shell, above all in the first row.", "CCSD(T)": "On restricted Hartree–Fock orbitals, in x2c-TZVPPall, plus MP2's change on going to x2c-QZVPPall with added diffuse functions. Hf to Hg instead have cc-pwCVTZ-PP and cc-pwCVQZ-PP, with core potentials. The valence is correlated, with any shells just under it, and the rest is frozen. It isn't extrapolated to a complete basis.", "thermal_terms": "An ideal gas at 1 bar, of rigid rotors with PBE0-D3(BJ)'s unscaled harmonic vibrations. The entropy of modes under about 100 cm⁻¹ is damped by Grimme's formula. Only one conformer counts, so entropies and free energies of floppy molecules are rough. All the methods share these terms, and the spin–orbit shift.", "charges_and_bond_orders": "Intrinsic charges and spin populations come from the DFT code's own form of intrinsic atomic orbitals, and bond orders are Wiberg–Mayer indices in similar orbitals.", "spin_orbit_coupling": "Its shift is that of self-consistent two-component PBE0, in a triple-zeta basis with spin–orbit core potentials on heavy atoms. A light degenerate radical has its first-order lowering instead, and a free F, Cl or Br atom has its hydride's shift plus that lowering (an atom's from the DFT code's built-in PBE atom)."}, "check_against_measurements": "This reaction counts as unchecked, as the check had too few cases like it. On 30 measured transition metals' bond enthalpies (nearly all to F, Cl or methyl, and none of them to Zr or Hf), ωB97M-V is off by a mean of 18 kJ/mol (4.8%), and passes the marks that were set beforehand.", "check_of_the_search": "Of 139 random reactions that were searched again, with 2.5 times the effort and other random starts, 0 of 263 species and 2 of 32 saddles came out over 4 kJ/mol lower. The largest fall in a barrier was 41 kJ/mol (13%). The reaction enthalpies moved by a mean of 0.1 kJ/mol (0.04%). That leaves out 1 whose repeat hadn't ended.", "products_less_reactants": {"enthalpy_at_298_K_kJ_per_mol": {"ωB97M-V": 300.6, "PBE0-D3(BJ)": 307.3, "r²SCAN-D4": 304.3, "ωB97M(2)": 307.6, "CCSD(T)": 288.4}, "agreement": "The 5 values agree on its sign. They span 19 kJ/mol, or 6% of ωB97M-V's.", "its_parts_kJ_per_mol": {"ωB97M-V electronic energy": 312.1, "spin–orbit shift": -2.3, "PBE0-D3(BJ) zero-point energy": -12.1, "heating to 298 K": 2.9}, "PBE0-D3(BJ)_entropy_at_298_K_J_per_mol_K": 136, "ωB97M-V_Gibbs_energy_at_1_bar_kJ_per_mol": {"298 K": 260, "500 K": 231, "700 K": 203}, "D3(BJ)_dispersion's_part_of_PBE0's_value_kJ_per_mol": 3.9}, "the_broken_bond_in_PBE0-D3(BJ)": {"ligand": "Me", "distances_Å": {"Hf–C": 2.186}, "bond_order": 0.9, "relaxed_force_constant_N_per_m": 192, "ligand's_intrinsic_charge_e": -0.4, "ligand's_Bader_charge_e": -0.59, "electronic_energy_to_part_the_unrelaxed_fragments_kJ_per_mol": 361, "their_relaxation_afterwards_kJ_per_mol": {"the rest": -4, "the ligand": -39}}, "ceilings_on_the_rate": {"method": "A rough ceiling, as no path was searched: the equilibrium constant, times the rate at which the two products would rejoin if every collision of hard spheres 5 Å across did so, and at most kT/h. A barrier to rejoining, a change of spin or the need to line up makes the real rate lower, perhaps by powers of ten. It's the forward rate alone, in the high-pressure limit, so a small molecule at a reactor's pressure can be far slower, and a surface far faster. The rates aren't checked against measurements, and an error of 10 kJ/mol changes one 8-fold at 300 °C. The methods share their entropies, whose error can be tenfold too, and isn't in the spread.", "200 °C": {"log10_of_the_rate_per_s": {"ωB97M-V": -15.9, "PBE0-D3(BJ)": -16.7, "r²SCAN-D4": -16.3, "ωB97M(2)": -16.7, "CCSD(T)": -14.6}, "spread_across_methods_in_powers_of_ten": 2.1, "in_ωB97M-V": {"set_by": "the products' parting", "ΔH_kJ_per_mol": 300, "log10_of_the_prefactor_of_exp(−ΔH/RT)_per_s": 17.1}}, "300 °C": {"log10_of_the_rate_per_s": {"ωB97M-V": -10.2, "PBE0-D3(BJ)": -10.8, "r²SCAN-D4": -10.5, "ωB97M(2)": -10.8, "CCSD(T)": -9.0}, "spread_across_methods_in_powers_of_ten": 1.7, "in_ωB97M-V": {"set_by": "the products' parting", "ΔH_kJ_per_mol": 299, "log10_of_the_prefactor_of_exp(−ΔH/RT)_per_s": 17.1}}, "400 °C": {"log10_of_the_rate_per_s": {"ωB97M-V": -6.1, "PBE0-D3(BJ)": -6.6, "r²SCAN-D4": -6.4, "ωB97M(2)": -6.6, "CCSD(T)": -5.2}, "spread_across_methods_in_powers_of_ten": 1.5, "in_ωB97M-V": {"set_by": "the products' parting", "ΔH_kJ_per_mol": 297, "log10_of_the_prefactor_of_exp(−ΔH/RT)_per_s": 17.0}}}, "species": [{"species": "HfMe3", "name": "trimethylhafnium", "formula": "C3H9Hf", "spin": "doublet", "⟨S²⟩_in_ωB97M-V": 0.751, "starts_relaxed": {"by the learned potential": 16, "by DFT, until clearly higher": 1}, "in_PBE0-D3(BJ)": {"bonds_to_the_centre": [{"ligand": "Me", "count": 3, "distances_Å": {"Hf–C": 2.186}, "bond_order": 0.9, "relaxed_force_constant_N_per_m": 192, "ligand's_intrinsic_charge_e": -0.4}], "angles_degrees": {"C–Hf–C": [115]}, "centre's_charge_e": {"intrinsic": 1.19, "Bader": 1.77}, "centre's_intrinsic_spin_population": 1.0, "dipole_moment_D": 0.2, "highest_filled_level_eV": -4.67, "orbital_gap_eV": 3.31, "zero_point_energy_kJ_per_mol": 263.0, "entropy_at_298_K_J_per_mol_K": 395, "strongest_harmonic_infrared_bands_[cm⁻¹,km/mol]": [[457, 41], [546, 93], [1161, 113], [1413, 30], [3101, 21]], "atoms_Å": "Hf 0.000 0.000 0.000; C -1.891 0.286 -1.059; H -2.686 0.707 -0.432; H -1.804 0.910 -1.955; H -2.231 -0.710 -1.388; C -0.081 0.370 2.153; H 0.042 -0.604 2.654; H -1.036 0.789 2.491; H 0.719 1.024 2.518; C 1.761 0.806 -1.014; H 2.396 1.424 -0.369; H 2.369 -0.055 -1.338; H 1.525 1.390 -1.911"}}, {"species": "HfMe2", "name": "dimethylhafnium", "formula": "C2H6Hf", "spin": "singlet", "spins_tried": ["singlet", "triplet"], "electronic_energies_of_other_low_spins_over_this_one_kJ_per_mol": {"triplet": {"ωB97M-V": 49.7, "PBE0-D3(BJ)": 27.8, "r²SCAN-D4": 22.7, "ωB97M(2)": 42.3}}, "starts_relaxed": {"by the learned potential": 34, "by DFT, until clearly higher": 2}, "in_PBE0-D3(BJ)": {"bonds_to_the_centre": [{"ligand": "Me", "count": 2, "distances_Å": {"Hf–C": 2.151}, "bond_order": 0.95, "relaxed_force_constant_N_per_m": 190, "ligand's_intrinsic_charge_e": -0.38}], "angles_degrees": {"C–Hf–C": [125]}, "centre's_charge_e": {"intrinsic": 0.75, "Bader": 1.16}, "dipole_moment_D": 0.01, "highest_filled_level_eV": -4.83, "orbital_gap_eV": 3.38, "zero_point_energy_kJ_per_mol": 172.8, "entropy_at_298_K_J_per_mol_K": 336, "strongest_harmonic_infrared_bands_[cm⁻¹,km/mol]": [[396, 7], [522, 52], [586, 8], [1150, 90], [1406, 25]], "atoms_Å": "Hf 0.000 0.000 0.000; C -1.643 1.224 0.654; H -1.883 1.342 1.712; H -1.447 2.225 0.231; H -2.533 0.819 0.142; C 1.308 -1.093 1.311; H 1.239 -2.145 0.983; H 1.185 -1.065 2.395; H 2.326 -0.739 1.071"}}, {"species": "Me", "name": "methyl radical", "formula": "CH3", "smiles": "[CH3]", "spin": "doublet", "⟨S²⟩_in_ωB97M-V": 0.753}], "run_times": ["search over shapes, conformers and spins, with the learned potential OrbMol-v2, 3 runs (4 to 13 atoms): 14 to 41 s each on 4 vCPUs (AMD EPYC).", "PBE0-D3(BJ) relaxations and vibrations, in the DFT code (13 atoms): 284 s on 8 vCPUs (AMD EPYC).", "single points in four functionals, with PBE0's charges and bond orders, in the DFT code (13 atoms): 179 s on 8 vCPUs (AMD EPYC).", "PBE0-D3(BJ) relaxations and vibrations, in the DFT code, 2 runs (4 to 9 atoms): 14 to 879 s each on 4 vCPUs (AMD EPYC, Intel Xeon).", "single points in four functionals, with PBE0's charges and bond orders, in the DFT code, 3 runs (4 to 9 atoms): 15 to 282 s each on 4 vCPUs (AMD EPYC).", "PBE0 single points without and with spin–orbit coupling, in the DFT code, 3 runs (4 to 13 atoms): 3 to 87 s each on 4 vCPUs (AMD EPYC).", "CCSD(T) in a triple-zeta basis, and MP2 in a quadruple-zeta one, in the DFT code, 2 runs (9 to 13 atoms): 36 to 292 s each on 16 vCPUs (AMD EPYC).", "CCSD(T) in a triple-zeta basis, and MP2 in a quadruple-zeta one, in the DFT code (4 atoms): 4 s on 4 vCPUs (AMD EPYC).", "PBE0-D3(BJ) single points of the two unrelaxed fragments, in the DFT code (9 atoms): 43 s on 4 vCPUs (AMD EPYC)."]}